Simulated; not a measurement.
{"formula": "Li3Mg2RuO6", "space_group": "C2/m", "property": "refractive index and optical absorption", "method": {"name": "r²SCAN by independent particles, moved to HSE06's gap, without excitons, local fields, phonons or spin–orbit coupling", "program": "dft", "known_error": "We have no test on magnets, and in our tests on 54 other crystals with direct gaps over 1.2 eV, it missed the refractive index measured below the gap by 3% on average."}, "notes": ["In a magnet one shift for all transitions is crude, and those within an ion's own shell, which colour many such crystals, are missing.", "The onsets share the error of HSE06's gap. In our one test on a magnet of a 4d or 5d metal HSE06's gap was about 2 eV wider than the measured one, and in 44 magnetic insulators of 3d metals it missed by 0.7 eV on average.", "The remaining notes are on the crystal's structure and ground state.", "A non-collinear magnetic order, of which none was calculated, may be lower.", "r²SCAN can choose the wrong magnetic order, or give one to a crystal that really has none."], "caution": "The crystal's structure or ground state is in some doubt; see the notes after the results.", "values": {"refractive_index_at_long_wavelengths": 2.11, "electronic_permittivity": 4.45, "refractive_index_at_589_nm": 2.23, "refractive_index_at_589_nm_by_polarisation": {"perpendicular to the ab plane": 2.14, "along a": 2.25, "along b": 2.29}, "birefringence_at_long_wavelengths": 0.109, "birefringence_at_589_nm": 0.149, "abbe_number": 10, "onset_of_direct_absorption_at_1_per_μm_eV": 3.0, "onset_above_band_gap_eV": 0.17, "onset_of_direct_absorption_at_10_per_μm_eV": 3.2, "direct_absorption_at_589_nm_per_μm": 0, "efficiency_of_an_ideal_solar_cell_0.5_μm_thick_by_direct_absorption_percent": 4.4}, "structure": {"cell": {"a": 5.128, "b": 8.882, "c": 5.101, "beta": 109.62}, "sites": [["Li", "2a", 0, 0, 0], ["Li", "4g", 0, 0.3383, 0], ["Mg", "4h", 0, 0.1669, 0.5], ["Ru", "2d", 0, 0.5, 0.5], ["O", "4i", 0.2585, 0, 0.7282], ["O", "8j", 0.2351, 0.3413, 0.7308]], "relaxed_in": "r²SCAN", "starting_structure": "a calculated one from the Alexandria database"}, "ground_state": {"method": "r²SCAN", "program": "dft", "energy_above_hull_meV_per_atom": 0, "magnetic_order": "antiferromagnetic"}, "notes_on_the_results": {"notes": ["Every transition is moved up by 1.34 eV, which makes the least direct gap 2.92 eV, as in HSE06. The band gap in HSE06 is 2.83 eV, and without phonons nothing is absorbed between the two.", "The transition across r²SCAN's least direct gap is forbidden or nearly so: its Kane energy 2|p|²/m is under 0.01 eV. No transition at that point up to 3.0 eV higher has a mean Kane energy of 1 eV.", "Some polarisation reaches 1 per μm at 2.97 eV, and at 3.10 eV all of them do, a spread of 0.13 eV. The first polarisation lies along b and the last perpendicular to the ab plane, 90° apart.", "Up to 10 eV, the mean ε₂, smoothed by 0.1 eV, has 5 peaks, of which the lowest in energy and the most prominent are 3.4 at 3.3 eV, 4.8 at 4.8 eV, 5.9 at 7.3 eV and 2.6 at 9.2 eV.", "Sunlight (AM1.5G) offers 2.9 mA/cm² above the band gap of 2.83 eV, of which a film 500 nm thick on a mirror, with no reflection at its front, absorbs 1.9 by direct transitions. With only the radiative loss of a perfect absorber with that gap, a film's efficiency would be 4.4%.", "The remaining notes are on the crystal's structure and ground state.", "Without a U, the gap in r²SCAN of a compound with moments on an open d shell can be several times too narrow.", "The ground state leaves out spin–orbit coupling, which is strong on Ru, and can change or remove the moments, and with them the order and any gap."]}, "run_times": {"this_property": ["HSE06 single point with band energies (24 atoms, 32 k-points, bands at 2 k-points, spin-polarised): 58 s on 16 vCPUs (Intel Xeon).", "r²SCAN single point with independent-particle optics (24 atoms, 256 k-points, 147 bands, k·p interpolation between the k-points, spin-polarised): 51 s on 16 vCPUs (AMD EPYC).", "r²SCAN single point with independent-particle optics (24 atoms, 256 k-points, 1 k-point for the optics, 42 empty bands, spin-polarised): 31 s on 16 vCPUs (AMD EPYC).", "Together these used 37 vCPU-minutes."]}}